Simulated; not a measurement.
{"formula": "CsNbS4", "space_group": "C2/c", "property": "refractive index and optical absorption", "method": {"name": "r²SCAN+rVV10 by independent particles, moved to HSE06's gap, without excitons, local fields, phonons or spin–orbit coupling", "program": "dft", "known_error": "In our tests on 54 crystals with direct gaps over 1.2 eV, it missed the refractive index measured below the gap by 3% on average, while Abbe numbers were about a quarter too high, and absorption near the edge was often only half the measured."}, "notes": ["The onsets share the error of HSE06's gap. In our tests on 150 semiconductors to which it gave 1 to 4 eV, HSE06 missed the measured gap by 0.3 eV on average, and was up to about 1 eV too narrow in ionic ones.", "Coordinates of k are in the reciprocal axes of the conventional cell.", "The remaining notes are on the crystal's structure and ground state.", "The gap in r²SCAN+rVV10 is typically 20 to 30% too narrow, by our tests."], "structure": {"cell": {"a": 8.286, "b": 14.267, "c": 6.572, "beta": 89.56}, "sites": [["Cs", "4e", 0, 0.1325, 0.25], ["Nb", "4e", 0, 0.5542, 0.25], ["S", "8f", 0.0853, 0.2943, 0.8634], ["S", "8f", 0.1971, 0.4928, 0.0276]], "relaxed_in": "r²SCAN+rVV10", "starting_structure": "a calculated one from the Alexandria database"}, "values": {"refractive_index_at_long_wavelengths": 2.33, "electronic_permittivity": 5.43, "refractive_index_at_589_nm": 2.68, "refractive_index_at_589_nm_by_polarisation": {"at 20° from a": 2.28, "at 20° from c": 2.69, "along b": 3.07}, "birefringence_at_long_wavelengths": 0.295, "birefringence_at_589_nm": 0.787, "abbe_number": null, "onset_of_direct_absorption_at_1_per_μm_eV": 1.75, "onset_above_band_gap_eV": 0.07, "onset_of_direct_absorption_at_10_per_μm_eV": 2.07, "direct_absorption_at_589_nm_per_μm": 12, "efficiency_of_an_ideal_solar_cell_0.5_μm_thick_by_direct_absorption_percent": 26.8}, "ground_state": {"method": "r²SCAN+rVV10", "program": "dft", "energy_above_hull_meV_per_atom": 71, "magnetic_order": "none"}, "notes_on_the_results": {"notes": ["Every transition is moved up by 0.53 eV, which makes the least direct gap 1.71 eV, as in HSE06. The band gap in HSE06 is 1.68 eV, and without phonons nothing is absorbed between the two.", "The transition across r²SCAN+rVV10's least direct gap, at the zone-boundary point k = (0, 1, 0), is forbidden or nearly so: its Kane energy 2|p|²/m is under 0.01 eV. The first transition at that point whose mean Kane energy is 1 eV or more lies 1.93 eV higher.", "Some polarisation reaches 1 per μm at 1.72 eV, and at 2.23 eV all of them do, a spread of 0.50 eV. The first polarisation lies at 16° from c and the last at 9° from a, 84° apart.", "Up to 9 eV, the mean ε₂, smoothed by 0.1 eV, has peaks of 4.0 at 3.4 eV, 3.5 at 4.5 eV, 6.0 at 6.2 eV and 4.8 at 7.9 eV.", "Light of 589 nm lies above the direct gap, so the index there is the real part of a complex one, which we haven't tested and which can change fast with the wavelength. The mean index doesn't rise from 656 nm to 486, where it is 2.80 and 2.65, so it has no Abbe number.", "Sunlight (AM1.5G) offers 23.0 mA/cm² above the band gap of 1.68 eV, of which a film 500 nm thick on a mirror, with no reflection at its front, absorbs 21.1. With only the radiative loss of a perfect absorber with that gap, a film's efficiency would be 26.8%."]}, "run_times": {"this_property": ["HSE06 single point with band energies (12 atoms, 48 k-points, bands at 2 k-points): 32 s on 32 vCPUs (Intel Xeon).", "r²SCAN+rVV10 single point with independent-particle optics (12 atoms, 48 k-points, 12-point k-mesh for the optics, 124 bands, k·p interpolation between the k-points): 48 s on 4 vCPUs (Intel Xeon).", "r²SCAN+rVV10 single point with independent-particle optics (12 atoms, 48 k-points, 1 k-point for the optics, 30 empty bands): 32 s on 4 vCPUs (Intel Xeon).", "Together these used 22 vCPU-minutes."]}}